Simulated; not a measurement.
{"formula": "Sc6Ag5In", "space_group": "Cmmm", "property": "plasma frequency and Fermi velocity", "method": {"name": "r²SCAN", "program": "The DFT code and BoltzTraP2 26.3.1", "known_error": "In our tests on 28 metals, its plasma frequencies missed the measured ones by 13% in the median and were mostly too high, most of all in the magnets Fe and FeSn, at 1.7 and 2.6 times the measured."}, "notes": ["BoltzTraP2 interpolated the bands from 6942 irreducible k-points. The sums over the Fermi surface are at 300 K, without spin–orbit coupling. The plasma frequency is Drude's, unscreened. All electrons are taken to have one mean free path λ, which isn't calculated. Correlations that make electrons heavier are left out."], "values": {"plasma_frequency_eV": 3.67, "rms_fermi_velocity_1e5_m_per_s": 4.02, "resistivity_times_mean_free_path_1e-16_ohm_m2": 15.5, "lowest_plasma_frequency_eV": 3.52, "highest_plasma_frequency_eV": 3.79, "resistivity_times_mean_free_path_along_best_axis_1e-16_ohm_m2": 14.5, "resistivity_times_mean_free_path_along_worst_axis_1e-16_ohm_m2": 17.0}, "structure": {"cell": {"a": 4.841, "b": 14.541, "c": 6.945}, "sites": [["Sc", "4k", 0, 0, 0.2405], ["Sc", "8n", 0, 0.33, 0.246], ["Ag", "2b", 0.5, 0, 0], ["Ag", "4i", 0, 0.1659, 0], ["Ag", "4j", 0, 0.1627, 0.5], ["In", "2c", 0.5, 0, 0.5]], "relaxed_in": "r²SCAN", "starting_structure": "a calculated one from the Alexandria database"}, "ground_state": {"method": "r²SCAN", "program": "dft", "energy_above_hull_meV_per_atom": 8, "magnetic_order": "none"}, "notes_on_the_results": {"notes": ["The plasma frequency is 3.79 eV along a, 3.71 along b and 3.52 along c, with a root mean square of 3.67. On their own k-mesh, these sums have 0.65 states per eV and atom at the Fermi level.", "The resistivity times λ is 14.5 × 10⁻¹⁶ Ω m² along a, 15.3 along b and 17.0 along c, with a harmonic mean of 15.5."]}, "run_times": {"this_property": ["r²SCAN single point with band energies, 20 runs (12 atoms, 192 k-points): from 12 s (bands at 168 k-points) to 43 s (bands at 868 k-points) on 16 vCPUs (AMD EPYC), summing to 9.7 min.", "BoltzTraP2, band interpolation and Boltzmann transport, 5 runs (12 atoms, 10 bands): from 4 s (70 irreducible k-points) to 50 s (2,498 irreducible k-points) on 4 vCPUs (AMD EPYC), summing to 75 s.", "BoltzTraP2, band interpolation and Boltzmann transport (12 atoms, 10 bands, 6,942 irreducible k-points): 2.6 min on 32 vCPUs (AMD EPYC).", "Together these used 4.0 vCPU-hours."]}}